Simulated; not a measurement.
{"formula": "RuB2", "space_group": "Pmmn", "property": "dilute substitutional solute", "of": {"solute": "Ti", "on_the_site_of": "Ru"}, "method": {"name": "r²SCAN supercell, relaxed in a fixed cell and corrected for its strain", "program": "dft", "known_error": "In pure non-magnetic metals, plain r²SCAN missed 22 measured heats of solution by 0.13 eV on average and up to 0.5, 32 changes of volume by 0.6 Å³ and up to 3.8, with transition metals' the worst, and 18 bindings with a vacancy by 0.07 eV and up to 0.2, and all three heats at saturation were 0.3 to 0.7 eV too high; no compound was checked."}, "notes": ["One atom of Ti took the place of one of Ru in a supercell of 72 atoms that repeats every 9.3 Å, and the atoms were relaxed in the fixed cell."], "caution": "The crystal's structure or ground state is in some doubt; see the notes after the results.", "values": {"replaces": "Ru", "heat_of_solution_from_its_element_eV": -1.93, "chemical_potential_of_the_replaced_atom_for_that_heat_from_its_element_eV": -0.94, "heat_of_solution_at_saturation_eV": 1.42, "change_of_volume_Å3_per_solute_atom": 0.2}, "structure": {"origin_choice": 2, "cell": {"a": 2.868, "b": 4.642, "c": 4.039}, "sites": [["Ru", "2a", 0.25, 0.25, 0.1534], ["B", "4e", 0.25, 0.0541, 0.6375]], "relaxed_in": "r²SCAN", "starting_structure": "a measured one from the Crystallography Open Database"}, "ground_state": {"method": "r²SCAN", "program": "dft", "energy_above_hull_meV_per_atom": 0, "magnetic_order": "none"}, "notes_on_the_results": {"notes": ["Its heat of solution on Ru is −1.93 eV, counted from ω-Ti (space group P6/mmm, lower in r²SCAN than its usual form), so dissolving it gives off heat. That is for the growth of the host that favours the solute most, with a chemical potential, counted from the element at 0 K, of −0.94 eV for Ru, in equilibrium with elemental B. At saturation the heat on Ru is 1.42 eV, with chemical potentials, counted from the elements at 0 K, of −3.17 eV for Ti and −0.76 eV for Ru, in equilibrium with solid TiB₂ from the Materials Project. The higher the heat at saturation, the less dissolves there. The other elements' sites weren't calculated, and may be cheaper.", "Relaxing moves the nearest atoms: 8 B by between 0.08 Å inwards and 0.05 Å outwards. The Ti ends 0.11 Å off the site, and as nearest neighbours has 8 B at 2.17 to 2.23 Å. By the cell's stress and the host's bulk modulus, each atom of Ti would hardly change the crystal's volume, by 0.2 Å³. The Ti has next to no moment.", "No site between the atoms was calculated. The cell was relaxed again after the Ti had been pushed 0.3 Å off its place, so that no symmetry could hold it. That gained no more than 0.02 eV. A lower form may still have been missed. Zero-point motion and the entropy of vibrations are left out.", "The remaining notes are on the crystal's structure and ground state.", "Learned potentials relaxed some other structures of this formula and put them higher, and DFT didn't calculate them, so one may still be lower."]}, "run_times": {"this_property": ["Choice of a supercell: 3 s on 16 vCPUs (Intel Xeon).", "r²SCAN single point, 3 runs (6 atoms, 2,880 k-points): 16 to 18 s each on 4 vCPUs (AMD EPYC), summing to 51 s.", "r²SCAN single point, 2 runs (72 atoms): 32 s (3×3×3 k-mesh, spin-polarised) and 98 s (240 k-points) on 16 vCPUs (AMD EPYC).", "r²SCAN relaxation in a fixed cell, 3 runs (72 atoms, 3×3×3 k-mesh): from 22 s (5 steps) to 56 s (6 steps) on 16 vCPUs (AMD EPYC), summing to 1.7 min.", "Together these used 66 vCPU-minutes.", "Its runs, timed or not, include those on the perfect crystal, but not any shared ones behind its elements' energies and its competing phases."]}}